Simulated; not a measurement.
{"formula": "MnCoAl2", "space_group": "I4/mmm", "property": "altermagnetism and spin splitting", "method": {"name": "r²SCAN", "program": "dft", "known_error": "Its classing of a given order agreed with a second analysis for all 137 antiferromagnets in our tests, so it is as sure as the calculated order and structure."}, "notes": ["The remaining notes are on the crystal's structure and ground state.", "r²SCAN puts the magnetic metals Cr, Fe and Co too low in energy beside many of their compounds, so one that has been made can seem unstable, most of all where that element is among its competing phases.", "r²SCAN can give a metal moments that are too large, or that the real one lacks, and can choose the wrong order."], "caution": "The crystal's structure or ground state is in some doubt; see the notes after the results.", "values": {"is_altermagnet": false, "largest_spin_moment_within_a_sphere_μB": 3.12}, "structure": {"cell": {"a": 3.939, "c": 6.465}, "sites": [["Mn", "2a", 0, 0, 0], ["Co", "2b", 0, 0, 0.5], ["Al", "4d", 0, 0.5, 0.25]], "relaxed_in": "r²SCAN", "starting_structure": "a calculated one from the Alexandria database"}, "ground_state": {"method": "r²SCAN", "program": "dft", "energy_above_hull_meV_per_atom": 80, "magnetic_order": "antiferromagnetic", "kind_of_order_is_decided_in_this_method": false}, "notes_on_the_results": {"notes": ["In the calculated order, spins are parallel out to 3.94 Å, and opposed in all of the Mn–Mn pairs at 4.27 Å and in none at 5.57 Å. The real crystal's pattern can be another.", "It isn't an altermagnet, since a translation takes one spin's atoms to the other's, which makes the two spins' bands the same at every k-point. None of the orders that were searched is one.", "The remaining notes are on the crystal's structure and ground state.", "The crystal's relaxation began in space group Fm-3m with 4 atoms in the primitive cell, and didn't keep that symmetry.", "Another structure of this formula, one from the Materials Project in space group P4/mmm, lies 59 meV per atom below the crystal.", "The magnetic order is undecided, since the lowest states are too close to rank with confidence.", "Against the structure on which the magnetic orders were first compared, the lowest one's relaxation strains the crystal by up to 9.2%."]}}